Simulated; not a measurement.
{"formula": "Mg2In2Se4S", "space_group": "P-3m1", "property": "Bader charges", "method": {"name": "r²SCAN+rVV10, with Bader's analysis of the density", "program": "our DFT code", "known_error": "In our tests on over 100 crystals, our DFT code's and VASP's mean charges of an element differed by 0.01 e in the median, and by about 0.3 e at most, in perchlorates, where our DFT code's match a calculation with all the electrons."}, "notes": ["Sites are numbered by element in the order of the structure's list, and are given only where an element's atoms differ by 0.05 e or more.", "A Bader charge is not an oxidation state: in a salt it's usually smaller, and in an alloy it also counts how the atoms share the space.", "Our own script averages the atoms' charges, and gives any maximum of the density on a bond between two like atoms of a non-metal or metalloid to those atoms.", "The remaining notes are on the crystal's structure and ground state.", "The gap in r²SCAN+rVV10 is typically 20 to 30% too narrow, by our tests."], "values": {"mean_charges_e": {"Mg": 1.69, "In": 1.12, "Se": -0.99, "S": -1.67}, "charges_of_unlike_sites_e": {"Se1": -0.76, "Se2": -1.22}, "mean_basin_volumes_Å3": {"Mg": 6.1, "In": 20.4, "Se": 34.5, "S": 32.6}}, "structure": {"cell": {"a": 3.977, "c": 16.321}, "sites": [["Mg", "2d", "1/3", "2/3", 0.0901], ["In", "2d", "1/3", "2/3", 0.6745], ["Se", "2d", "1/3", "2/3", 0.403], ["Se", "2d", "1/3", "2/3", 0.8271], ["S", "1a", 0, 0, 0]], "relaxed_in": "r²SCAN+rVV10", "starting_structure": "a calculated one, made by putting other elements into a structure from the Materials Project or the Crystallography Open Database and relaxing it with the learned potential PET-OMat"}, "ground_state": {"method": "r²SCAN+rVV10", "program": "our DFT code", "energy_above_hull_meV_per_atom": 38, "magnetic_order": "none"}, "run_times": {"this_property": ["Our DFT code, r²SCAN+rVV10 single point with Bader charges (9 atoms, 225 k-points): 24 s on 4 vCPUs (AMD EPYC)."]}}